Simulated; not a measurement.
{"formula": "KCuZrS3", "space_group": "Cmcm", "property": "point defect", "of": {"defect": "Mg on Cu's site"}, "method": {"name": "DD-RSH-CAM supercell at one k-point, with the atoms held where r²SCAN left them after a search in PBEsol, and corrected for its size", "program": "VASP 6.6.1, with our DFT code for the band gap and the permittivities, and pydefect 0.10.1 for the correction", "known_error": "Seventeen donors' levels were 0.19 eV from measured ones on average, but the six deeper than 0.1 eV were 0.4 off and the worst 1.7."}, "notes": ["Charges from +1 to −1 were calculated, in a supercell of 60 atoms whose images lie 9.8 Å apart. There, at one mean-value k-point, away from Γ, VASP relaxed ten defect structures with PBEsol, and then, with r²SCAN, the best at each charge that the defect held. A relaxation stops, often at its first step in the second functional, once it is predicted to gain under 4 meV more in the first or 8 meV in the second, and that gain is counted. One that runs out of steps may have up to 50 meV left. The size correction (after Kumagai and Oba) uses a static permittivity of 7 to 56 by axis.", "Only the nearest neighbours are listed, so longer bonds may be left out.", "A shallow level's depth isn't the hybrid's own, since the model takes its mass and permittivity from the study in r²SCAN.", "The remaining notes are on the crystal's structure and ground state.", "r²SCAN puts Cu's and Ag's filled d levels too high, so such a compound's gap is typically 0.6 to 1.1 eV too narrow, and can close."], "caution": "Some of these results are doubtful; see the notes after them.", "structure": {"cell": {"a": 3.753, "b": 14.108, "c": 9.807}, "sites": [["K", "4c", 0, 0.2557, 0.25], ["Cu", "4c", 0, 0.5342, 0.25], ["Zr", "4a", 0, 0, 0], ["S", "4c", 0, 0.9368, 0.25], ["S", "8f", 0, 0.379, 0.5544]], "relaxed_in": "r²SCAN", "starting_structure": "a calculated one from the Materials Project"}, "values": {"host_band_gap_eV": 1.91, "stable_charges": [1, 0], "transition_levels": [{"charges": "+1/0", "above_valence_band_eV": 1.89, "below_conduction_band_eV": 0.01, "kind": "shallow donor"}]}, "ground_state": {"method": "r²SCAN", "program": "our DFT code", "energy_above_hull_meV_per_atom": 0, "magnetic_order": "none"}, "notes_on_the_results": {"notes": ["VASP then ran DD-RSH-CAM on two of the defect's structures and on the perfect cell, with the atoms held. Those are the states that were stable in r²SCAN or might become so, and the hybrid hasn't tested any other charge. The valence-band top is the perfect cell's highest level, moved by r²SCAN's step from its k-point to the true top, and the gap of 1.9 eV is DD-RSH-CAM's by our DFT code. DD-RSH-CAM's share of exact exchange falls from 100% at short range to 14% at long range, which is the inverse of the crystal's electronic permittivity, and is half way between at 0.4 Å. Where a band edge is made of d levels whose shell isn't full, DD-RSH-CAM's gap can be far too wide: by 1 to 3 eV in the monoxides from MnO to NiO (Liu et al., 2020, J. Phys.: Condens. Matter 32, 015502). In our tests it is 0.7 eV too wide in TiO₂, whose shell is empty, and in LiCoO₂, whose cobalt has no moment, it is 6.5 eV where HSE06 gives 4.2. In our tests DD-RSH-CAM gives Cu₂O its measured gap, but makes those of CuCl, CuBr and CuI 0.5 to 0.8 eV too wide.", "As the Fermi level rises through the gap, the defect's charge goes from +1 to 0. (+1/0) is shallow: no deeper state of its electron was found, and a hydrogen-like model with a calculated band mass of 0.77 free-electron masses binds it by roughly 0.015 eV. No negative state was found to be stable in the gap.", "Counting from the valence-band top, the study from r²SCAN's energies, in HSE06's gap of 1.5 eV, has (+1/0) shallow, about 0.015 eV from the conduction-band bottom by a hydrogen-like model.", "At a charge of +1, it has 4 S at 2.33 to 2.36 Å, where Cu had 4 S at 2.28 to 2.33 Å.", "In DD-RSH-CAM some of the charge is in a band at a charge of 0, so that state is left out.", "At a charge of −1 the extra electrons spread widely from each of the search's usual starting structures that settled in PBEsol, whose conduction band lies too low. So four distorted starting structures were relaxed again at a k-point where that band lies 0.33 eV higher. None gave a settled structure with those electrons localised in the gap. A DX centre isn't ruled out.", "These further numbers aren't settled. A state at a charge of 0 isn't counted, since some of the charge is in a band. If it is counted, then by DD-RSH-CAM's own states, at +1 and 0, (+1/0) lies 0.10 eV below the conduction-band bottom. The energy of so spread an electron depends on the cell. At its one k-point, the perfect crystal's lowest empty level lies 0.16 eV above the conduction-band bottom, and the electron gains up to 0.23 eV by exchange with itself."]}, "run_times": {"this_property": ["Our DFT code, r²SCAN DFPT permittivity and Born charges with their ground state (12 atoms, 120 k-points, 675-point k-mesh for the density and further k-points of its own for the field's response): 1.8 min on 16 vCPUs (AMD EPYC).", "Our DFT code, RPA@r²SCAN dielectric matrix at one q-point with its ground state (12 atoms, 3 k-points, 1,083 empty bands, 150 eV screening cutoff): 16 s on 16 vCPUs (AMD EPYC).", "Our DFT code, DD-RSH-CAM single point (12 atoms, 81 k-points): 98 s on 16 vCPUs (AMD EPYC).", "Our DFT code, DD-RSH-CAM's screened stand-in single point with band energies (12 atoms, 81 k-points, bands at 2 k-points): 4.3 min on 16 vCPUs (Intel Xeon).", "Our DFT code, r²SCAN single point (12 atoms, 48 k-points): 14 s on 4 vCPUs (Intel Xeon Platinum 8375C).", "Our DFT code, HSE06 single point with band energies (12 atoms, 81 k-points, bands at 2 k-points): 2.0 min on 16 vCPUs (Intel Xeon).", "Our DFT code, r²SCAN single point with band energies (12 atoms, 80 k-points, bands at 4 k-points): 18 s on 4 vCPUs (Intel Xeon).", "Our DFT code, r²SCAN DFPT Γ-point phonons, permittivity and Born charges with their ground state (12 atoms, 120 k-points, 675-point k-mesh for the density and further k-points of its own for the field's response): 2.8 min on 16 vCPUs (AMD EPYC).", "pydefect, finite-size charge corrections, 10 runs: 2 to 4 s each on 4 vCPUs, summing to 27 s.", "Its runs, timed or not, include those on the perfect crystal, and the semilocal search for the defect's structures."]}}